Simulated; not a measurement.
{"series": "H beside an impurity on one O site of amorphous SiO₂ (at O204) in a stack of amorphous SiO₂ on amorphous InGaZnO₄ (model 2), by the impurity", "what_changes": "the impurity", "about": "These values are gathered from the members' own records, and the series may have further members that aren't given here. A pair of members is compared in the methods that have both. The methods disagree on it if two put it in opposite orders, each by more than any stated margin, and it's otherwise too close to tell if one is within that margin. Signs are counted likewise. A percentage is null where the mean size is within the margin. Agreement between methods doesn't show that they're right.", "quantities": [{"quantity": "the binding energy against the free atoms or radicals, in eV, with the Fermi level at mid-gap in amorphous InGaZnO₄", "methods_and_checks": ["Plane-wave PAW DFT, with waves that fade out about a cutoff of 510 eV and end at 561, the one k-point (¼, ¼, ¼) and 0.01 eV of Gaussian smearing. The meta-GGA r²SCAN and the screened hybrid HSE06 each relaxed all the atoms, at a fixed lattice. The learned potential PET-MAD proposed the forms. Each defect is in its lowest held charge, and a group such as OH is whole unless a note says otherwise. A layer's band edges are calculated apart, in the same functional on a k-mesh, and lined up by the potential at its inner atoms. They are the bulk material's, and lack a thin layer's confinement, though a monolayer's are those of the lone sheet. A crystal's have r²SCAN's shift from spin–orbit coupling, which nothing else has, and a glass's lie in the tails of its bands. Against 10 measured activation energies of H₂'s reaction with dangling bonds and of the H's loss, with zero-point terms, HSE06 was 0.35 eV off on average (16% of their size). That missed our marks, but beat predicting no change between like cases. The others' mean misses were: HISS 0.36 eV (17%), r²SCAN 0.39 eV (18%). At the Si and Ge of a channel, its barriers counted from H₂ in the gas were on average 0.33 eV too low (21%), and its energies to free an H atom 0.48 eV too high (18%). Some of the measured barriers count from H₂ dissolved in the oxide, which could move that first error by 0.1 eV (6%) either way. Those are all in Si, SiGe, SiC or SiO₂, and no other material's, passivant's or step's energy was checked. r²SCAN's anharmonic X–H stretches were on average 2.6% from 12 measured ones, some of them on free surfaces. That failed our check, as it did no better between like cases than predicting no change. Against 10 measured levels of dangling bonds at Si and SiC under SiO₂, HSE06 was 0.58 eV off on average (28% of the gap). That failed our check, as it did no better between like cases than predicting no change. On Si its +1/0 levels were on average 0.31 eV too low (28%), and its 0/−1 levels 0.13 eV too high (12%). On SiC those of a C adatom over a second-layer C, which may not be the measured centre, were 2.01 eV too high (62%). Against 46 measured levels of main-group defects in bulk crystals, placed in the middle of such stacks' channels, HSE06 gave a value for 43, and was 0.13 eV off on average (7% of the gap). That missed our marks, but beat predicting no change between like cases. Against 24 measured levels of transition metals placed likewise, HSE06 was 0.18 eV off on average (13% of the gap). That passed our check. Against 9 measured levels in insulators, which are less surely assigned, HSE06 gave a value for 7, and was 0.54 eV off on average (8% of the insulator's calculated gap), mostly too low. That missed our marks, but beat predicting no change between like cases. Against 36 measured valence offsets at insulators, HSE06 was 0.73 eV off on average (36% of their size), mostly too low. That missed our marks, but beat predicting no change between like cases. HSE06's isotropic hyperfine couplings were a median of 22% from 9 measured ones. That missed our marks, but beat predicting no change between like cases. For amorphous SiO₂ on amorphous InGaZnO₄ (model 2), the HSE06 barrier for holes from amorphous InGaZnO₄ into amorphous SiO₂, as a mean over its interfaces, is 0.48 eV (30%) under one laboratory's measurement."], "members": [{"member": "C", "note": "At mid-gap HSE06 has the charge +4 when bare, and +5 with the passivant. In HSE06's charge +5, +4, +3 and +2 the passivant isn't bonded to C246, as it is in the rest. A level between the two sorts moves the passivant, which may have a barrier. This site's other passivants may count from the higher form, so their energies needn't compare with these. Bare: In HSE06 these atoms have left their sites in the clean stack, by up to 2.2 Å: in charge +4 and +3, Si157 and O233; in charge +2, Si157. The energies and levels of such a charge include that rearrangement. Bare: In HSE06's charge +4 and +3 the stack has rebonded well beyond the defect, and an atom over 5 Å away has moved by over 1 Å. Its energy and levels include that rearrangement. Bare: In HSE06 the far atoms' potential fits the model of charge +4 poorly, so its correction is less sure. With the passivant: In r²SCAN the search found a lower electronic state for charge −1, whose energy is given without a relaxation of its own. With the passivant: In HSE06 these atoms have left their sites in the clean stack, by up to 3.1 Å: in charge +5, +4 and +3, In36, Si157 and O233. The energies and levels of such a charge include that rearrangement. With the passivant: In charge +2 the atoms ended in different forms in HSE06 and r²SCAN, so part of their difference is one of structure. With the passivant: In HSE06's charge +5 and +4 the stack has rebonded well beyond the defect, and an atom over 5 Å away has moved by over 1 Å. Its energy and levels include that rearrangement. With the passivant: In HSE06 the far atoms' potential fits the model of charge +5 and +4 poorly, so its correction is less sure.", "HSE06": 2.98, "HISS": 3.09}, {"member": "N", "note": "At mid-gap HSE06 has the charge +1 when bare, and 0 with the passivant. In HSE06's charge +6, +5, +4, +3, +2 and +1 the passivant isn't bonded to N246, as it is in the rest. A level between the two sorts moves the passivant, which may have a barrier. Bare: In HSE06 these atoms have left their sites in the clean stack, by up to 3.0 Å: in charge +5, In36, Si157, O177 and O233; in charge +4 and +3, In36, Si157 and O233; in charge +2, Si157. The energies and levels of such a charge include that rearrangement. Bare: In HSE06's charge +5, +4 and +3 the stack has rebonded well beyond the defect, and an atom over 5 Å away has moved by over 1 Å. Its energy and levels include that rearrangement. Bare: In HSE06 the far atoms' potential fits the model of charge +5 and +4 poorly, so its correction is less sure. With the passivant: In HSE06 these atoms have left their sites in the clean stack, by up to 2.9 Å: in charge +6, Zn44, Zn56, Si157, O177 and O233; in charge +5, Zn44, Si157 and O233; in charge +4, Zn56 and O177. The energies and levels of such a charge include that rearrangement. With the passivant: In charge +4 and +3 the atoms ended in different forms in HSE06 and r²SCAN, so part of their difference is one of structure. With the passivant: In HSE06's charge +6, +5 and +4 the stack has rebonded well beyond the defect, and an atom over 5 Å away has moved by over 1 Å. Its energy and levels include that rearrangement. With the passivant: In HSE06 the far atoms' potential fits the model of charge +6, +5 and +4 poorly, so its correction is less sure. ", "r²SCAN": 4.99}]}, {"quantity": "the energy that passivation takes up, in eV, with atoms exchanged with their elements and the Fermi level at mid-gap in amorphous InGaZnO₄", "methods_and_checks": ["Plane-wave PAW DFT, with waves that fade out about a cutoff of 510 eV and end at 561, the one k-point (¼, ¼, ¼) and 0.01 eV of Gaussian smearing. The meta-GGA r²SCAN and the screened hybrid HSE06 each relaxed all the atoms, at a fixed lattice. The learned potential PET-MAD proposed the forms. Each defect is in its lowest held charge, and a group such as OH is whole unless a note says otherwise. A layer's band edges are calculated apart, in the same functional on a k-mesh, and lined up by the potential at its inner atoms. They are the bulk material's, and lack a thin layer's confinement, though a monolayer's are those of the lone sheet. A crystal's have r²SCAN's shift from spin–orbit coupling, which nothing else has, and a glass's lie in the tails of its bands. Against 10 measured activation energies of H₂'s reaction with dangling bonds and of the H's loss, with zero-point terms, HSE06 was 0.35 eV off on average (16% of their size). That missed our marks, but beat predicting no change between like cases. The others' mean misses were: HISS 0.36 eV (17%), r²SCAN 0.39 eV (18%). At the Si and Ge of a channel, its barriers counted from H₂ in the gas were on average 0.33 eV too low (21%), and its energies to free an H atom 0.48 eV too high (18%). Some of the measured barriers count from H₂ dissolved in the oxide, which could move that first error by 0.1 eV (6%) either way. Those are all in Si, SiGe, SiC or SiO₂, and no other material's, passivant's or step's energy was checked. r²SCAN's anharmonic X–H stretches were on average 2.6% from 12 measured ones, some of them on free surfaces. That failed our check, as it did no better between like cases than predicting no change. Against 10 measured levels of dangling bonds at Si and SiC under SiO₂, HSE06 was 0.58 eV off on average (28% of the gap). That failed our check, as it did no better between like cases than predicting no change. On Si its +1/0 levels were on average 0.31 eV too low (28%), and its 0/−1 levels 0.13 eV too high (12%). On SiC those of a C adatom over a second-layer C, which may not be the measured centre, were 2.01 eV too high (62%). Against 46 measured levels of main-group defects in bulk crystals, placed in the middle of such stacks' channels, HSE06 gave a value for 43, and was 0.13 eV off on average (7% of the gap). That missed our marks, but beat predicting no change between like cases. Against 24 measured levels of transition metals placed likewise, HSE06 was 0.18 eV off on average (13% of the gap). That passed our check. Against 9 measured levels in insulators, which are less surely assigned, HSE06 gave a value for 7, and was 0.54 eV off on average (8% of the insulator's calculated gap), mostly too low. That missed our marks, but beat predicting no change between like cases. Against 36 measured valence offsets at insulators, HSE06 was 0.73 eV off on average (36% of their size), mostly too low. That missed our marks, but beat predicting no change between like cases. HSE06's isotropic hyperfine couplings were a median of 22% from 9 measured ones. That missed our marks, but beat predicting no change between like cases. For amorphous SiO₂ on amorphous InGaZnO₄ (model 2), the HSE06 barrier for holes from amorphous InGaZnO₄ into amorphous SiO₂, as a mean over its interfaces, is 0.48 eV (30%) under one laboratory's measurement."], "members": [{"member": "C", "note": "At mid-gap HSE06 has the charge +4 when bare, and +5 with the passivant. In HSE06's charge +5, +4, +3 and +2 the passivant isn't bonded to C246, as it is in the rest. A level between the two sorts moves the passivant, which may have a barrier. This site's other passivants may count from the higher form, so their energies needn't compare with these. Bare: In HSE06 these atoms have left their sites in the clean stack, by up to 2.2 Å: in charge +4 and +3, Si157 and O233; in charge +2, Si157. The energies and levels of such a charge include that rearrangement. Bare: In HSE06's charge +4 and +3 the stack has rebonded well beyond the defect, and an atom over 5 Å away has moved by over 1 Å. Its energy and levels include that rearrangement. Bare: In HSE06 the far atoms' potential fits the model of charge +4 poorly, so its correction is less sure. With the passivant: In r²SCAN the search found a lower electronic state for charge −1, whose energy is given without a relaxation of its own. With the passivant: In HSE06 these atoms have left their sites in the clean stack, by up to 3.1 Å: in charge +5, +4 and +3, In36, Si157 and O233. The energies and levels of such a charge include that rearrangement. With the passivant: In charge +2 the atoms ended in different forms in HSE06 and r²SCAN, so part of their difference is one of structure. With the passivant: In HSE06's charge +5 and +4 the stack has rebonded well beyond the defect, and an atom over 5 Å away has moved by over 1 Å. Its energy and levels include that rearrangement. With the passivant: In HSE06 the far atoms' potential fits the model of charge +5 and +4 poorly, so its correction is less sure.", "HSE06": -0.71, "HISS": -0.83}, {"member": "N", "note": "At mid-gap HSE06 has the charge +1 when bare, and 0 with the passivant. In HSE06's charge +6, +5, +4, +3, +2 and +1 the passivant isn't bonded to N246, as it is in the rest. A level between the two sorts moves the passivant, which may have a barrier. Bare: In HSE06 these atoms have left their sites in the clean stack, by up to 3.0 Å: in charge +5, In36, Si157, O177 and O233; in charge +4 and +3, In36, Si157 and O233; in charge +2, Si157. The energies and levels of such a charge include that rearrangement. Bare: In HSE06's charge +5, +4 and +3 the stack has rebonded well beyond the defect, and an atom over 5 Å away has moved by over 1 Å. Its energy and levels include that rearrangement. Bare: In HSE06 the far atoms' potential fits the model of charge +5 and +4 poorly, so its correction is less sure. With the passivant: In HSE06 these atoms have left their sites in the clean stack, by up to 2.9 Å: in charge +6, Zn44, Zn56, Si157, O177 and O233; in charge +5, Zn44, Si157 and O233; in charge +4, Zn56 and O177. The energies and levels of such a charge include that rearrangement. With the passivant: In charge +4 and +3 the atoms ended in different forms in HSE06 and r²SCAN, so part of their difference is one of structure. With the passivant: In HSE06's charge +6, +5 and +4 the stack has rebonded well beyond the defect, and an atom over 5 Å away has moved by over 1 Å. Its energy and levels include that rearrangement. With the passivant: In HSE06 the far atoms' potential fits the model of charge +6, +5 and +4 poorly, so its correction is less sure. ", "r²SCAN": -2.66}]}, {"quantity": "the level +5/+4 with the passivant, in eV over the valence edge of amorphous InGaZnO₄", "methods_and_checks": ["Plane-wave PAW DFT, with waves that fade out about a cutoff of 510 eV and end at 561, the one k-point (¼, ¼, ¼) and 0.01 eV of Gaussian smearing. The meta-GGA r²SCAN and the screened hybrid HSE06 each relaxed all the atoms, at a fixed lattice. The learned potential PET-MAD proposed the forms. Each defect is in its lowest held charge, and a group such as OH is whole unless a note says otherwise. A layer's band edges are calculated apart, in the same functional on a k-mesh, and lined up by the potential at its inner atoms. They are the bulk material's, and lack a thin layer's confinement, though a monolayer's are those of the lone sheet. A crystal's have r²SCAN's shift from spin–orbit coupling, which nothing else has, and a glass's lie in the tails of its bands. Against 10 measured activation energies of H₂'s reaction with dangling bonds and of the H's loss, with zero-point terms, HSE06 was 0.35 eV off on average (16% of their size). That missed our marks, but beat predicting no change between like cases. The others' mean misses were: HISS 0.36 eV (17%), r²SCAN 0.39 eV (18%). At the Si and Ge of a channel, its barriers counted from H₂ in the gas were on average 0.33 eV too low (21%), and its energies to free an H atom 0.48 eV too high (18%). Some of the measured barriers count from H₂ dissolved in the oxide, which could move that first error by 0.1 eV (6%) either way. Those are all in Si, SiGe, SiC or SiO₂, and no other material's, passivant's or step's energy was checked. r²SCAN's anharmonic X–H stretches were on average 2.6% from 12 measured ones, some of them on free surfaces. That failed our check, as it did no better between like cases than predicting no change. Against 10 measured levels of dangling bonds at Si and SiC under SiO₂, HSE06 was 0.58 eV off on average (28% of the gap). That failed our check, as it did no better between like cases than predicting no change. On Si its +1/0 levels were on average 0.31 eV too low (28%), and its 0/−1 levels 0.13 eV too high (12%). On SiC those of a C adatom over a second-layer C, which may not be the measured centre, were 2.01 eV too high (62%). Against 46 measured levels of main-group defects in bulk crystals, placed in the middle of such stacks' channels, HSE06 gave a value for 43, and was 0.13 eV off on average (7% of the gap). That missed our marks, but beat predicting no change between like cases. Against 24 measured levels of transition metals placed likewise, HSE06 was 0.18 eV off on average (13% of the gap). That passed our check. Against 9 measured levels in insulators, which are less surely assigned, HSE06 gave a value for 7, and was 0.54 eV off on average (8% of the insulator's calculated gap), mostly too low. That missed our marks, but beat predicting no change between like cases. Against 36 measured valence offsets at insulators, HSE06 was 0.73 eV off on average (36% of their size), mostly too low. That missed our marks, but beat predicting no change between like cases. HSE06's isotropic hyperfine couplings were a median of 22% from 9 measured ones. That missed our marks, but beat predicting no change between like cases. For amorphous SiO₂ on amorphous InGaZnO₄ (model 2), the HSE06 barrier for holes from amorphous InGaZnO₄ into amorphous SiO₂, as a mean over its interfaces, is 0.48 eV (30%) under one laboratory's measurement."], "members": [{"member": "C", "note": "In HSE06 these two charges are never the lowest together. In HSE06's charge +5, +4, +3 and +2 the passivant isn't bonded to C246, as it is in the rest. A level between the two sorts moves the passivant, which may have a barrier. This site's other passivants may count from the higher form, so their energies needn't compare with these. Bare: In HSE06 these atoms have left their sites in the clean stack, by up to 2.2 Å: in charge +4 and +3, Si157 and O233; in charge +2, Si157. The energies and levels of such a charge include that rearrangement. Bare: In HSE06's charge +4 and +3 the stack has rebonded well beyond the defect, and an atom over 5 Å away has moved by over 1 Å. Its energy and levels include that rearrangement. Bare: In HSE06 the far atoms' potential fits the model of charge +4 poorly, so its correction is less sure. With the passivant: In r²SCAN the search found a lower electronic state for charge −1, whose energy is given without a relaxation of its own. With the passivant: In HSE06 these atoms have left their sites in the clean stack, by up to 3.1 Å: in charge +5, +4 and +3, In36, Si157 and O233. The energies and levels of such a charge include that rearrangement. With the passivant: In charge +2 the atoms ended in different forms in HSE06 and r²SCAN, so part of their difference is one of structure. With the passivant: In HSE06's charge +5 and +4 the stack has rebonded well beyond the defect, and an atom over 5 Å away has moved by over 1 Å. Its energy and levels include that rearrangement. With the passivant: In HSE06 the far atoms' potential fits the model of charge +5 and +4 poorly, so its correction is less sure.", "HSE06": 1.58, "HISS": 2.05, "TASK": 0.81, "r²SCAN": 0.7}, {"member": "N", "note": "In HSE06's charge +6, +5, +4, +3, +2 and +1 the passivant isn't bonded to N246, as it is in the rest. A level between the two sorts moves the passivant, which may have a barrier. Bare: In HSE06 these atoms have left their sites in the clean stack, by up to 3.0 Å: in charge +5, In36, Si157, O177 and O233; in charge +4 and +3, In36, Si157 and O233; in charge +2, Si157. The energies and levels of such a charge include that rearrangement. Bare: In HSE06's charge +5, +4 and +3 the stack has rebonded well beyond the defect, and an atom over 5 Å away has moved by over 1 Å. Its energy and levels include that rearrangement. Bare: In HSE06 the far atoms' potential fits the model of charge +5 and +4 poorly, so its correction is less sure. With the passivant: In HSE06 these atoms have left their sites in the clean stack, by up to 2.9 Å: in charge +6, Zn44, Zn56, Si157, O177 and O233; in charge +5, Zn44, Si157 and O233; in charge +4, Zn56 and O177. The energies and levels of such a charge include that rearrangement. With the passivant: In charge +4 and +3 the atoms ended in different forms in HSE06 and r²SCAN, so part of their difference is one of structure. With the passivant: In HSE06's charge +6, +5 and +4 the stack has rebonded well beyond the defect, and an atom over 5 Å away has moved by over 1 Å. Its energy and levels include that rearrangement. With the passivant: In HSE06 the far atoms' potential fits the model of charge +6, +5 and +4 poorly, so its correction is less sure. ", "HSE06": 0.1, "HISS": 0.85, "TASK": -1.51, "r²SCAN": -0.9}], "agreement": {"margin": 0.05, "HISS against HSE06": {"on_each_member's_sign": {"agree": 2, "disagree": 0}, "on_each_pair's_order": {"agree": 1, "disagree": 0}, "mean_difference": 0.61, "mean_absolute_difference_as_percent_of_the_mean_size": 72.6, "mean_absolute_difference_in_changes_between_members_as_percent_of_their_mean_size": 18.9}, "TASK against HSE06": {"on_each_member's_sign": {"agree": 1, "disagree": 1}, "on_each_pair's_order": {"agree": 1, "disagree": 0}, "mean_difference": -1.19, "mean_absolute_difference_as_percent_of_the_mean_size": 141.7, "mean_absolute_difference_in_changes_between_members_as_percent_of_their_mean_size": 56.8}, "r²SCAN against HSE06": {"on_each_member's_sign": {"agree": 1, "disagree": 1}, "on_each_pair's_order": {"agree": 1, "disagree": 0}, "mean_difference": -0.94, "mean_absolute_difference_as_percent_of_the_mean_size": 111.9, "mean_absolute_difference_in_changes_between_members_as_percent_of_their_mean_size": 8.1}}}, {"quantity": "the level +4/+3 with the passivant, in eV over the valence edge of amorphous InGaZnO₄", "methods_and_checks": ["Plane-wave PAW DFT, with waves that fade out about a cutoff of 510 eV and end at 561, the one k-point (¼, ¼, ¼) and 0.01 eV of Gaussian smearing. The meta-GGA r²SCAN and the screened hybrid HSE06 each relaxed all the atoms, at a fixed lattice. The learned potential PET-MAD proposed the forms. Each defect is in its lowest held charge, and a group such as OH is whole unless a note says otherwise. A layer's band edges are calculated apart, in the same functional on a k-mesh, and lined up by the potential at its inner atoms. They are the bulk material's, and lack a thin layer's confinement, though a monolayer's are those of the lone sheet. A crystal's have r²SCAN's shift from spin–orbit coupling, which nothing else has, and a glass's lie in the tails of its bands. Against 10 measured activation energies of H₂'s reaction with dangling bonds and of the H's loss, with zero-point terms, HSE06 was 0.35 eV off on average (16% of their size). That missed our marks, but beat predicting no change between like cases. The others' mean misses were: HISS 0.36 eV (17%), r²SCAN 0.39 eV (18%). At the Si and Ge of a channel, its barriers counted from H₂ in the gas were on average 0.33 eV too low (21%), and its energies to free an H atom 0.48 eV too high (18%). Some of the measured barriers count from H₂ dissolved in the oxide, which could move that first error by 0.1 eV (6%) either way. Those are all in Si, SiGe, SiC or SiO₂, and no other material's, passivant's or step's energy was checked. r²SCAN's anharmonic X–H stretches were on average 2.6% from 12 measured ones, some of them on free surfaces. That failed our check, as it did no better between like cases than predicting no change. Against 10 measured levels of dangling bonds at Si and SiC under SiO₂, HSE06 was 0.58 eV off on average (28% of the gap). That failed our check, as it did no better between like cases than predicting no change. On Si its +1/0 levels were on average 0.31 eV too low (28%), and its 0/−1 levels 0.13 eV too high (12%). On SiC those of a C adatom over a second-layer C, which may not be the measured centre, were 2.01 eV too high (62%). Against 46 measured levels of main-group defects in bulk crystals, placed in the middle of such stacks' channels, HSE06 gave a value for 43, and was 0.13 eV off on average (7% of the gap). That missed our marks, but beat predicting no change between like cases. Against 24 measured levels of transition metals placed likewise, HSE06 was 0.18 eV off on average (13% of the gap). That passed our check. Against 9 measured levels in insulators, which are less surely assigned, HSE06 gave a value for 7, and was 0.54 eV off on average (8% of the insulator's calculated gap), mostly too low. That missed our marks, but beat predicting no change between like cases. Against 36 measured valence offsets at insulators, HSE06 was 0.73 eV off on average (36% of their size), mostly too low. That missed our marks, but beat predicting no change between like cases. HSE06's isotropic hyperfine couplings were a median of 22% from 9 measured ones. That missed our marks, but beat predicting no change between like cases. For amorphous SiO₂ on amorphous InGaZnO₄ (model 2), the HSE06 barrier for holes from amorphous InGaZnO₄ into amorphous SiO₂, as a mean over its interfaces, is 0.48 eV (30%) under one laboratory's measurement."], "members": [{"member": "C", "note": "In HSE06 these two charges are never the lowest together. In HSE06's charge +5, +4, +3 and +2 the passivant isn't bonded to C246, as it is in the rest. A level between the two sorts moves the passivant, which may have a barrier. This site's other passivants may count from the higher form, so their energies needn't compare with these. Bare: In HSE06 these atoms have left their sites in the clean stack, by up to 2.2 Å: in charge +4 and +3, Si157 and O233; in charge +2, Si157. The energies and levels of such a charge include that rearrangement. Bare: In HSE06's charge +4 and +3 the stack has rebonded well beyond the defect, and an atom over 5 Å away has moved by over 1 Å. Its energy and levels include that rearrangement. Bare: In HSE06 the far atoms' potential fits the model of charge +4 poorly, so its correction is less sure. With the passivant: In r²SCAN the search found a lower electronic state for charge −1, whose energy is given without a relaxation of its own. With the passivant: In HSE06 these atoms have left their sites in the clean stack, by up to 3.1 Å: in charge +5, +4 and +3, In36, Si157 and O233. The energies and levels of such a charge include that rearrangement. With the passivant: In charge +2 the atoms ended in different forms in HSE06 and r²SCAN, so part of their difference is one of structure. With the passivant: In HSE06's charge +5 and +4 the stack has rebonded well beyond the defect, and an atom over 5 Å away has moved by over 1 Å. Its energy and levels include that rearrangement. With the passivant: In HSE06 the far atoms' potential fits the model of charge +5 and +4 poorly, so its correction is less sure.", "HSE06": 2.27, "HISS": 3.13, "TASK": 1.0, "r²SCAN": 1.23}, {"member": "N", "note": "In HSE06's charge +6, +5, +4, +3, +2 and +1 the passivant isn't bonded to N246, as it is in the rest. A level between the two sorts moves the passivant, which may have a barrier. Bare: In HSE06 these atoms have left their sites in the clean stack, by up to 3.0 Å: in charge +5, In36, Si157, O177 and O233; in charge +4 and +3, In36, Si157 and O233; in charge +2, Si157. The energies and levels of such a charge include that rearrangement. Bare: In HSE06's charge +5, +4 and +3 the stack has rebonded well beyond the defect, and an atom over 5 Å away has moved by over 1 Å. Its energy and levels include that rearrangement. Bare: In HSE06 the far atoms' potential fits the model of charge +5 and +4 poorly, so its correction is less sure. With the passivant: In HSE06 these atoms have left their sites in the clean stack, by up to 2.9 Å: in charge +6, Zn44, Zn56, Si157, O177 and O233; in charge +5, Zn44, Si157 and O233; in charge +4, Zn56 and O177. The energies and levels of such a charge include that rearrangement. With the passivant: In charge +4 and +3 the atoms ended in different forms in HSE06 and r²SCAN, so part of their difference is one of structure. With the passivant: In HSE06's charge +6, +5 and +4 the stack has rebonded well beyond the defect, and an atom over 5 Å away has moved by over 1 Å. Its energy and levels include that rearrangement. With the passivant: In HSE06 the far atoms' potential fits the model of charge +6, +5 and +4 poorly, so its correction is less sure. ", "HSE06": 0.38, "HISS": 0.7, "TASK": -0.55, "r²SCAN": -0.6}], "agreement": {"margin": 0.05, "HISS against HSE06": {"on_each_member's_sign": {"agree": 2, "disagree": 0}, "on_each_pair's_order": {"agree": 1, "disagree": 0}, "mean_difference": 0.59, "mean_absolute_difference_as_percent_of_the_mean_size": 44.5, "mean_absolute_difference_in_changes_between_members_as_percent_of_their_mean_size": 28.6}, "TASK against HSE06": {"on_each_member's_sign": {"agree": 1, "disagree": 1}, "on_each_pair's_order": {"agree": 1, "disagree": 0}, "mean_difference": -1.1, "mean_absolute_difference_as_percent_of_the_mean_size": 83.0, "mean_absolute_difference_in_changes_between_members_as_percent_of_their_mean_size": 18.0}, "r²SCAN against HSE06": {"on_each_member's_sign": {"agree": 1, "disagree": 1}, "on_each_pair's_order": {"agree": 1, "disagree": 0}, "mean_difference": -1.01, "mean_absolute_difference_as_percent_of_the_mean_size": 76.2, "mean_absolute_difference_in_changes_between_members_as_percent_of_their_mean_size": 3.2}}}, {"quantity": "the level +3/+2 with the passivant, in eV over the valence edge of amorphous InGaZnO₄", "methods_and_checks": ["Plane-wave PAW DFT, with waves that fade out about a cutoff of 510 eV and end at 561, the one k-point (¼, ¼, ¼) and 0.01 eV of Gaussian smearing. The meta-GGA r²SCAN and the screened hybrid HSE06 each relaxed all the atoms, at a fixed lattice. The learned potential PET-MAD proposed the forms. Each defect is in its lowest held charge, and a group such as OH is whole unless a note says otherwise. A layer's band edges are calculated apart, in the same functional on a k-mesh, and lined up by the potential at its inner atoms. They are the bulk material's, and lack a thin layer's confinement, though a monolayer's are those of the lone sheet. A crystal's have r²SCAN's shift from spin–orbit coupling, which nothing else has, and a glass's lie in the tails of its bands. Against 10 measured activation energies of H₂'s reaction with dangling bonds and of the H's loss, with zero-point terms, HSE06 was 0.35 eV off on average (16% of their size). That missed our marks, but beat predicting no change between like cases. The others' mean misses were: HISS 0.36 eV (17%), r²SCAN 0.39 eV (18%). At the Si and Ge of a channel, its barriers counted from H₂ in the gas were on average 0.33 eV too low (21%), and its energies to free an H atom 0.48 eV too high (18%). Some of the measured barriers count from H₂ dissolved in the oxide, which could move that first error by 0.1 eV (6%) either way. Those are all in Si, SiGe, SiC or SiO₂, and no other material's, passivant's or step's energy was checked. r²SCAN's anharmonic X–H stretches were on average 2.6% from 12 measured ones, some of them on free surfaces. That failed our check, as it did no better between like cases than predicting no change. Against 10 measured levels of dangling bonds at Si and SiC under SiO₂, HSE06 was 0.58 eV off on average (28% of the gap). That failed our check, as it did no better between like cases than predicting no change. On Si its +1/0 levels were on average 0.31 eV too low (28%), and its 0/−1 levels 0.13 eV too high (12%). On SiC those of a C adatom over a second-layer C, which may not be the measured centre, were 2.01 eV too high (62%). Against 46 measured levels of main-group defects in bulk crystals, placed in the middle of such stacks' channels, HSE06 gave a value for 43, and was 0.13 eV off on average (7% of the gap). That missed our marks, but beat predicting no change between like cases. Against 24 measured levels of transition metals placed likewise, HSE06 was 0.18 eV off on average (13% of the gap). That passed our check. Against 9 measured levels in insulators, which are less surely assigned, HSE06 gave a value for 7, and was 0.54 eV off on average (8% of the insulator's calculated gap), mostly too low. That missed our marks, but beat predicting no change between like cases. Against 36 measured valence offsets at insulators, HSE06 was 0.73 eV off on average (36% of their size), mostly too low. That missed our marks, but beat predicting no change between like cases. HSE06's isotropic hyperfine couplings were a median of 22% from 9 measured ones. That missed our marks, but beat predicting no change between like cases. For amorphous SiO₂ on amorphous InGaZnO₄ (model 2), the HSE06 barrier for holes from amorphous InGaZnO₄ into amorphous SiO₂, as a mean over its interfaces, is 0.48 eV (30%) under one laboratory's measurement."], "members": [{"member": "C", "note": "In HSE06 these two charges are never the lowest together. In HSE06's charge +5, +4, +3 and +2 the passivant isn't bonded to C246, as it is in the rest. A level between the two sorts moves the passivant, which may have a barrier. This site's other passivants may count from the higher form, so their energies needn't compare with these. Bare: In HSE06 these atoms have left their sites in the clean stack, by up to 2.2 Å: in charge +4 and +3, Si157 and O233; in charge +2, Si157. The energies and levels of such a charge include that rearrangement. Bare: In HSE06's charge +4 and +3 the stack has rebonded well beyond the defect, and an atom over 5 Å away has moved by over 1 Å. Its energy and levels include that rearrangement. Bare: In HSE06 the far atoms' potential fits the model of charge +4 poorly, so its correction is less sure. With the passivant: In r²SCAN the search found a lower electronic state for charge −1, whose energy is given without a relaxation of its own. With the passivant: In HSE06 these atoms have left their sites in the clean stack, by up to 3.1 Å: in charge +5, +4 and +3, In36, Si157 and O233. The energies and levels of such a charge include that rearrangement. With the passivant: In charge +2 the atoms ended in different forms in HSE06 and r²SCAN, so part of their difference is one of structure. With the passivant: In HSE06's charge +5 and +4 the stack has rebonded well beyond the defect, and an atom over 5 Å away has moved by over 1 Å. Its energy and levels include that rearrangement. With the passivant: In HSE06 the far atoms' potential fits the model of charge +5 and +4 poorly, so its correction is less sure.", "HSE06": 1.35, "HISS": 1.69, "TASK": 0.32, "r²SCAN": 0.48}, {"member": "N", "note": "In HSE06's charge +6, +5, +4, +3, +2 and +1 the passivant isn't bonded to N246, as it is in the rest. A level between the two sorts moves the passivant, which may have a barrier. Bare: In HSE06 these atoms have left their sites in the clean stack, by up to 3.0 Å: in charge +5, In36, Si157, O177 and O233; in charge +4 and +3, In36, Si157 and O233; in charge +2, Si157. The energies and levels of such a charge include that rearrangement. Bare: In HSE06's charge +5, +4 and +3 the stack has rebonded well beyond the defect, and an atom over 5 Å away has moved by over 1 Å. Its energy and levels include that rearrangement. Bare: In HSE06 the far atoms' potential fits the model of charge +5 and +4 poorly, so its correction is less sure. With the passivant: In HSE06 these atoms have left their sites in the clean stack, by up to 2.9 Å: in charge +6, Zn44, Zn56, Si157, O177 and O233; in charge +5, Zn44, Si157 and O233; in charge +4, Zn56 and O177. The energies and levels of such a charge include that rearrangement. With the passivant: In charge +4 and +3 the atoms ended in different forms in HSE06 and r²SCAN, so part of their difference is one of structure. With the passivant: In HSE06's charge +6, +5 and +4 the stack has rebonded well beyond the defect, and an atom over 5 Å away has moved by over 1 Å. Its energy and levels include that rearrangement. With the passivant: In HSE06 the far atoms' potential fits the model of charge +6, +5 and +4 poorly, so its correction is less sure. ", "HSE06": 0.39, "HISS": 0.86, "TASK": -0.52, "r²SCAN": -0.38}], "agreement": {"margin": 0.05, "HISS against HSE06": {"on_each_member's_sign": {"agree": 2, "disagree": 0}, "on_each_pair's_order": {"agree": 1, "disagree": 0}, "mean_difference": 0.405, "mean_absolute_difference_as_percent_of_the_mean_size": 46.6, "mean_absolute_difference_in_changes_between_members_as_percent_of_their_mean_size": 13.5}, "TASK against HSE06": {"on_each_member's_sign": {"agree": 1, "disagree": 1}, "on_each_pair's_order": {"agree": 1, "disagree": 0}, "mean_difference": -0.97, "mean_absolute_difference_as_percent_of_the_mean_size": 111.5, "mean_absolute_difference_in_changes_between_members_as_percent_of_their_mean_size": 12.5}, "r²SCAN against HSE06": {"on_each_member's_sign": {"agree": 1, "disagree": 1}, "on_each_pair's_order": {"agree": 1, "disagree": 0}, "mean_difference": -0.82, "mean_absolute_difference_as_percent_of_the_mean_size": 94.3, "mean_absolute_difference_in_changes_between_members_as_percent_of_their_mean_size": 10.4}}}, {"quantity": "the level +2/+1 with the passivant, in eV over the valence edge of amorphous InGaZnO₄", "methods_and_checks": ["Plane-wave PAW DFT, with waves that fade out about a cutoff of 510 eV and end at 561, the one k-point (¼, ¼, ¼) and 0.01 eV of Gaussian smearing. The meta-GGA r²SCAN and the screened hybrid HSE06 each relaxed all the atoms, at a fixed lattice. The learned potential PET-MAD proposed the forms. Each defect is in its lowest held charge, and a group such as OH is whole unless a note says otherwise. A layer's band edges are calculated apart, in the same functional on a k-mesh, and lined up by the potential at its inner atoms. They are the bulk material's, and lack a thin layer's confinement, though a monolayer's are those of the lone sheet. A crystal's have r²SCAN's shift from spin–orbit coupling, which nothing else has, and a glass's lie in the tails of its bands. Against 10 measured activation energies of H₂'s reaction with dangling bonds and of the H's loss, with zero-point terms, HSE06 was 0.35 eV off on average (16% of their size). That missed our marks, but beat predicting no change between like cases. The others' mean misses were: HISS 0.36 eV (17%), r²SCAN 0.39 eV (18%). At the Si and Ge of a channel, its barriers counted from H₂ in the gas were on average 0.33 eV too low (21%), and its energies to free an H atom 0.48 eV too high (18%). Some of the measured barriers count from H₂ dissolved in the oxide, which could move that first error by 0.1 eV (6%) either way. Those are all in Si, SiGe, SiC or SiO₂, and no other material's, passivant's or step's energy was checked. r²SCAN's anharmonic X–H stretches were on average 2.6% from 12 measured ones, some of them on free surfaces. That failed our check, as it did no better between like cases than predicting no change. Against 10 measured levels of dangling bonds at Si and SiC under SiO₂, HSE06 was 0.58 eV off on average (28% of the gap). That failed our check, as it did no better between like cases than predicting no change. On Si its +1/0 levels were on average 0.31 eV too low (28%), and its 0/−1 levels 0.13 eV too high (12%). On SiC those of a C adatom over a second-layer C, which may not be the measured centre, were 2.01 eV too high (62%). Against 46 measured levels of main-group defects in bulk crystals, placed in the middle of such stacks' channels, HSE06 gave a value for 43, and was 0.13 eV off on average (7% of the gap). That missed our marks, but beat predicting no change between like cases. Against 24 measured levels of transition metals placed likewise, HSE06 was 0.18 eV off on average (13% of the gap). That passed our check. Against 9 measured levels in insulators, which are less surely assigned, HSE06 gave a value for 7, and was 0.54 eV off on average (8% of the insulator's calculated gap), mostly too low. That missed our marks, but beat predicting no change between like cases. Against 36 measured valence offsets at insulators, HSE06 was 0.73 eV off on average (36% of their size), mostly too low. That missed our marks, but beat predicting no change between like cases. HSE06's isotropic hyperfine couplings were a median of 22% from 9 measured ones. That missed our marks, but beat predicting no change between like cases. For amorphous SiO₂ on amorphous InGaZnO₄ (model 2), the HSE06 barrier for holes from amorphous InGaZnO₄ into amorphous SiO₂, as a mean over its interfaces, is 0.48 eV (30%) under one laboratory's measurement."], "members": [{"member": "C", "note": "In HSE06 these two charges are never the lowest together. In HSE06's charge +5, +4, +3 and +2 the passivant isn't bonded to C246, as it is in the rest. A level between the two sorts moves the passivant, which may have a barrier. This site's other passivants may count from the higher form, so their energies needn't compare with these. Bare: In HSE06 these atoms have left their sites in the clean stack, by up to 2.2 Å: in charge +4 and +3, Si157 and O233; in charge +2, Si157. The energies and levels of such a charge include that rearrangement. Bare: In HSE06's charge +4 and +3 the stack has rebonded well beyond the defect, and an atom over 5 Å away has moved by over 1 Å. Its energy and levels include that rearrangement. Bare: In HSE06 the far atoms' potential fits the model of charge +4 poorly, so its correction is less sure. With the passivant: In r²SCAN the search found a lower electronic state for charge −1, whose energy is given without a relaxation of its own. With the passivant: In HSE06 these atoms have left their sites in the clean stack, by up to 3.1 Å: in charge +5, +4 and +3, In36, Si157 and O233. The energies and levels of such a charge include that rearrangement. With the passivant: In charge +2 the atoms ended in different forms in HSE06 and r²SCAN, so part of their difference is one of structure. With the passivant: In HSE06's charge +5 and +4 the stack has rebonded well beyond the defect, and an atom over 5 Å away has moved by over 1 Å. Its energy and levels include that rearrangement. With the passivant: In HSE06 the far atoms' potential fits the model of charge +5 and +4 poorly, so its correction is less sure.", "HSE06": 0.99, "HISS": 1.61, "TASK": -0.14, "r²SCAN": 0.15}, {"member": "N", "note": "In HSE06 these two charges are never the lowest together. In HSE06's charge +6, +5, +4, +3, +2 and +1 the passivant isn't bonded to N246, as it is in the rest. A level between the two sorts moves the passivant, which may have a barrier. Bare: In HSE06 these atoms have left their sites in the clean stack, by up to 3.0 Å: in charge +5, In36, Si157, O177 and O233; in charge +4 and +3, In36, Si157 and O233; in charge +2, Si157. The energies and levels of such a charge include that rearrangement. Bare: In HSE06's charge +5, +4 and +3 the stack has rebonded well beyond the defect, and an atom over 5 Å away has moved by over 1 Å. Its energy and levels include that rearrangement. Bare: In HSE06 the far atoms' potential fits the model of charge +5 and +4 poorly, so its correction is less sure. With the passivant: In HSE06 these atoms have left their sites in the clean stack, by up to 2.9 Å: in charge +6, Zn44, Zn56, Si157, O177 and O233; in charge +5, Zn44, Si157 and O233; in charge +4, Zn56 and O177. The energies and levels of such a charge include that rearrangement. With the passivant: In charge +4 and +3 the atoms ended in different forms in HSE06 and r²SCAN, so part of their difference is one of structure. With the passivant: In HSE06's charge +6, +5 and +4 the stack has rebonded well beyond the defect, and an atom over 5 Å away has moved by over 1 Å. Its energy and levels include that rearrangement. With the passivant: In HSE06 the far atoms' potential fits the model of charge +6, +5 and +4 poorly, so its correction is less sure. ", "HSE06": 0.99, "HISS": 1.31, "TASK": -0.21, "r²SCAN": -0.04}], "agreement": {"margin": 0.05, "HISS against HSE06": {"on_each_member's_sign": {"agree": 2, "disagree": 0}, "on_each_pair's_order": {"agree": 0, "disagree": 0, "too_close_to_tell": 1}, "mean_difference": 0.47, "mean_absolute_difference_as_percent_of_the_mean_size": 47.5, "mean_absolute_difference_in_changes_between_members_as_percent_of_their_mean_size": null}, "TASK against HSE06": {"on_each_member's_sign": {"agree": 0, "disagree": 2}, "on_each_pair's_order": {"agree": 0, "disagree": 0, "too_close_to_tell": 1}, "mean_difference": -1.17, "mean_absolute_difference_as_percent_of_the_mean_size": 117.7, "mean_absolute_difference_in_changes_between_members_as_percent_of_their_mean_size": null}, "r²SCAN against HSE06": {"on_each_member's_sign": {"agree": 1, "disagree": 0, "too_close_to_tell": 1}, "on_each_pair's_order": {"agree": 0, "disagree": 0, "too_close_to_tell": 1}, "mean_difference": -0.935, "mean_absolute_difference_as_percent_of_the_mean_size": 94.4, "mean_absolute_difference_in_changes_between_members_as_percent_of_their_mean_size": null}}}, {"quantity": "the level +1/0 with the passivant, in eV over the valence edge of amorphous InGaZnO₄", "methods_and_checks": ["Plane-wave PAW DFT, with waves that fade out about a cutoff of 510 eV and end at 561, the one k-point (¼, ¼, ¼) and 0.01 eV of Gaussian smearing. The meta-GGA r²SCAN and the screened hybrid HSE06 each relaxed all the atoms, at a fixed lattice. The learned potential PET-MAD proposed the forms. Each defect is in its lowest held charge, and a group such as OH is whole unless a note says otherwise. A layer's band edges are calculated apart, in the same functional on a k-mesh, and lined up by the potential at its inner atoms. They are the bulk material's, and lack a thin layer's confinement, though a monolayer's are those of the lone sheet. A crystal's have r²SCAN's shift from spin–orbit coupling, which nothing else has, and a glass's lie in the tails of its bands. Against 10 measured activation energies of H₂'s reaction with dangling bonds and of the H's loss, with zero-point terms, HSE06 was 0.35 eV off on average (16% of their size). That missed our marks, but beat predicting no change between like cases. The others' mean misses were: HISS 0.36 eV (17%), r²SCAN 0.39 eV (18%). At the Si and Ge of a channel, its barriers counted from H₂ in the gas were on average 0.33 eV too low (21%), and its energies to free an H atom 0.48 eV too high (18%). Some of the measured barriers count from H₂ dissolved in the oxide, which could move that first error by 0.1 eV (6%) either way. Those are all in Si, SiGe, SiC or SiO₂, and no other material's, passivant's or step's energy was checked. r²SCAN's anharmonic X–H stretches were on average 2.6% from 12 measured ones, some of them on free surfaces. That failed our check, as it did no better between like cases than predicting no change. Against 10 measured levels of dangling bonds at Si and SiC under SiO₂, HSE06 was 0.58 eV off on average (28% of the gap). That failed our check, as it did no better between like cases than predicting no change. On Si its +1/0 levels were on average 0.31 eV too low (28%), and its 0/−1 levels 0.13 eV too high (12%). On SiC those of a C adatom over a second-layer C, which may not be the measured centre, were 2.01 eV too high (62%). Against 46 measured levels of main-group defects in bulk crystals, placed in the middle of such stacks' channels, HSE06 gave a value for 43, and was 0.13 eV off on average (7% of the gap). That missed our marks, but beat predicting no change between like cases. Against 24 measured levels of transition metals placed likewise, HSE06 was 0.18 eV off on average (13% of the gap). That passed our check. Against 9 measured levels in insulators, which are less surely assigned, HSE06 gave a value for 7, and was 0.54 eV off on average (8% of the insulator's calculated gap), mostly too low. That missed our marks, but beat predicting no change between like cases. Against 36 measured valence offsets at insulators, HSE06 was 0.73 eV off on average (36% of their size), mostly too low. That missed our marks, but beat predicting no change between like cases. HSE06's isotropic hyperfine couplings were a median of 22% from 9 measured ones. That missed our marks, but beat predicting no change between like cases. For amorphous SiO₂ on amorphous InGaZnO₄ (model 2), the HSE06 barrier for holes from amorphous InGaZnO₄ into amorphous SiO₂, as a mean over its interfaces, is 0.48 eV (30%) under one laboratory's measurement."], "members": [{"member": "C", "note": "In HSE06's charge +5, +4, +3 and +2 the passivant isn't bonded to C246, as it is in the rest. A level between the two sorts moves the passivant, which may have a barrier. This site's other passivants may count from the higher form, so their energies needn't compare with these. Bare: In HSE06 these atoms have left their sites in the clean stack, by up to 2.2 Å: in charge +4 and +3, Si157 and O233; in charge +2, Si157. The energies and levels of such a charge include that rearrangement. Bare: In HSE06's charge +4 and +3 the stack has rebonded well beyond the defect, and an atom over 5 Å away has moved by over 1 Å. Its energy and levels include that rearrangement. Bare: In HSE06 the far atoms' potential fits the model of charge +4 poorly, so its correction is less sure. With the passivant: In r²SCAN the search found a lower electronic state for charge −1, whose energy is given without a relaxation of its own. With the passivant: In HSE06 these atoms have left their sites in the clean stack, by up to 3.1 Å: in charge +5, +4 and +3, In36, Si157 and O233. The energies and levels of such a charge include that rearrangement. With the passivant: In charge +2 the atoms ended in different forms in HSE06 and r²SCAN, so part of their difference is one of structure. With the passivant: In HSE06's charge +5 and +4 the stack has rebonded well beyond the defect, and an atom over 5 Å away has moved by over 1 Å. Its energy and levels include that rearrangement. With the passivant: In HSE06 the far atoms' potential fits the model of charge +5 and +4 poorly, so its correction is less sure.", "HSE06": 2.86, "HISS": 3.19, "TASK": 1.81, "r²SCAN": 1.8}, {"member": "N", "note": "In HSE06 these two charges are never the lowest together. In HSE06's charge +6, +5, +4, +3, +2 and +1 the passivant isn't bonded to N246, as it is in the rest. A level between the two sorts moves the passivant, which may have a barrier. Bare: In HSE06 these atoms have left their sites in the clean stack, by up to 3.0 Å: in charge +5, In36, Si157, O177 and O233; in charge +4 and +3, In36, Si157 and O233; in charge +2, Si157. The energies and levels of such a charge include that rearrangement. Bare: In HSE06's charge +5, +4 and +3 the stack has rebonded well beyond the defect, and an atom over 5 Å away has moved by over 1 Å. Its energy and levels include that rearrangement. Bare: In HSE06 the far atoms' potential fits the model of charge +5 and +4 poorly, so its correction is less sure. With the passivant: In HSE06 these atoms have left their sites in the clean stack, by up to 2.9 Å: in charge +6, Zn44, Zn56, Si157, O177 and O233; in charge +5, Zn44, Si157 and O233; in charge +4, Zn56 and O177. The energies and levels of such a charge include that rearrangement. With the passivant: In charge +4 and +3 the atoms ended in different forms in HSE06 and r²SCAN, so part of their difference is one of structure. With the passivant: In HSE06's charge +6, +5 and +4 the stack has rebonded well beyond the defect, and an atom over 5 Å away has moved by over 1 Å. Its energy and levels include that rearrangement. With the passivant: In HSE06 the far atoms' potential fits the model of charge +6, +5 and +4 poorly, so its correction is less sure. ", "HSE06": 0.49, "HISS": 1.05, "TASK": -0.57, "r²SCAN": -0.34}], "agreement": {"margin": 0.05, "HISS against HSE06": {"on_each_member's_sign": {"agree": 2, "disagree": 0}, "on_each_pair's_order": {"agree": 1, "disagree": 0}, "mean_difference": 0.445, "mean_absolute_difference_as_percent_of_the_mean_size": 26.6, "mean_absolute_difference_in_changes_between_members_as_percent_of_their_mean_size": 9.7}, "TASK against HSE06": {"on_each_member's_sign": {"agree": 1, "disagree": 1}, "on_each_pair's_order": {"agree": 1, "disagree": 0}, "mean_difference": -1.05, "mean_absolute_difference_as_percent_of_the_mean_size": 63.0, "mean_absolute_difference_in_changes_between_members_as_percent_of_their_mean_size": 0.4}, "r²SCAN against HSE06": {"on_each_member's_sign": {"agree": 1, "disagree": 1}, "on_each_pair's_order": {"agree": 1, "disagree": 0}, "mean_difference": -0.945, "mean_absolute_difference_as_percent_of_the_mean_size": 56.4, "mean_absolute_difference_in_changes_between_members_as_percent_of_their_mean_size": 9.7}}}]}